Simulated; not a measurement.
{"formula": "KAgH2", "space_group": "I-42d", "property": "electric field gradients and quadrupole couplings", "method": {"name": "r²SCAN", "program": "dft", "known_error": "In our tests on 74 crystals, 83 quadrupole couplings of various elements lay typically 10% from the measured ones, and within 25% four times in five, though small ones can be far off."}, "notes": ["The gradients are for atoms at rest. Vzz is the tensor's principal value of largest size. A coupling is the size of eQVzz/h, for the isotope's tabulated quadrupole moment Q (Stone, IAEA, INDC(NDS)-0833, 2021).", "Our tests had no ²H.", "The remaining notes are on the crystal's structure and ground state.", "The gap in r²SCAN is typically 20 to 30% too narrow, by our tests."], "structure": {"cell": {"a": 5.691, "c": 7.876}, "sites": [["K", "4a", 0, 0, 0], ["Ag", "4b", 0, 0, 0.5], ["H", "8d", 0.3844, 0.25, 0.125]], "relaxed_in": "r²SCAN", "starting_structure": "a calculated one from the Alexandria database"}, "values": {"sites": {"K": {"Vzz_1e21_V_per_m2": 0.59, "asymmetry": 0.0, "Vzz_axis": "along c", "isotope": "39K", "quadrupole_coupling_size_MHz": 0.855, "highest_NQR_line_MHz": 0.427}, "Ag": {"Vzz_1e21_V_per_m2": 2.09, "asymmetry": 0.0}, "H": {"Vzz_1e21_V_per_m2": 0.62, "asymmetry": 0.34, "isotope": "2H", "quadrupole_coupling_size_MHz": 0.043, "highest_NQR_line_MHz": 0.036}}}, "ground_state": {"method": "r²SCAN", "program": "dft", "energy_above_hull_meV_per_atom": 38, "magnetic_order": "none"}, "run_times": {"this_property": ["r²SCAN single point with electric field gradients (8 atoms, 7×7×7 k-mesh): 17 s on 4 vCPUs (Intel Xeon)."]}}